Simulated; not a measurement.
{"formula": "CoAlO3", "space_group": "R-3", "property": "lattice thermal conductivity", "of": {"temperature_K": 600}, "method": {"name": "the phonons' Boltzmann equation with three-phonon, four-phonon and isotope scattering, and wave-like tunnelling between branches, on forces from r²SCAN+U", "program": "The DFT code, phono3py 4.13 and FourPhonon 1.3, with our own scripts for the force constants", "known_error": "In our test of r²SCAN near 300 K on 44 crystals that are bonded in three dimensions, it lay typically 13% above single crystals' measured values and 50% above polycrystals', and one in ten was off by a factor of 2."}, "notes": ["The conductivity is a mean over directions, for the perfect lattice as it is at 0 K, whether or not that survives to this temperature.", "The force constants were fitted to the forces in 142 randomly displaced supercells, with Born charges found by perturbation theory with r²SCAN+U.", "The strongest bonds set the cubic forces' share, which says little of a loosely held atom.", "The carriers' medians are weighted by the heat that each mode carries, and that of the free path needn't be the product of the other two. These medians follow whichever modes still carry the heat, so more scattering can raise them.", "Branches are counted from the lowest at each wavevector.", "The phonons' mesh has 1,089 wavevectors, and a listed mode's share of the heat is that of all its equivalent wavevectors together. The modes nearest Γ also stand for the longer waves that the mesh misses, so their shares, and those of the lowest frequencies, depend on the mesh.", "Tunnelling between branches is in the conductivity, and is left out of the shares of the heat and of the medians.", "The crystal is taken as perfectly ordered, and any mixing of its elements on one kind of site, as in a solid solution, would usually lower the conductivity, and greatly if their masses differ widely.", "Wavevectors q are in the reciprocal axes of the conventional cell.", "The remaining notes are on the crystal's structure and ground state.", "In a compound of low-spin Fe, Co or Ni without moments, the gap in r²SCAN+U can be too wide as well as too narrow."], "values": {"conductivity_W_per_m_K": 17, "conductivity_by_axis_W_per_m_K": {"a": 18, "b": 18, "c": 17}, "isotopically_pure_conductivity_W_per_m_K": 17, "conductivity_in_100_nm_grains_W_per_m_K": 12, "conductivity_by_axis_within_one_100_nm_grain_W_per_m_K": {"a": 13, "b": 13, "c": 11}, "frequency_below_which_heat_is_carried_in_100_nm_grains_cm-1": {"50%": 182, "90%": 386}, "percent_of_heat_by_the_lowest_three_branches_in_100_nm_grains": 74, "lattice_thermal_diffusivity_mm2_per_s": 4.0, "isochoric_heat_capacity_MJ_per_m3_K": 4.29, "heat_carriers": {"median_free_path_nm": 26, "median_speed_km_per_s": 5.2, "median_lifetime_ps": 4.5, "percent_of_heat_capacity_that_carries_half_the_heat": 1.2}, "frequency_below_which_heat_is_carried_cm-1": {"50%": 147, "90%": 346}, "percent_of_heat_by_frequency_cm-1": {"0 to 50": 6, "50 to 100": 26, "100 to 150": 20, "150 to 200": 17, "200 to 250": 12, "250 to 300": 5, "300 to 350": 4, "350 to 400": 3, "400 to 450": 2, "over 450": 4}, "percent_of_heat_by_branch": {"1": 26, "2": 27, "3": 29, "4": 3, "5": 2, "6": 2, "7 to 30": 12}, "modes_that_carry_the_most_heat": [{"branch": 3, "at": "q = (1/11, 0, 0)", "equivalent_wavevectors": 6, "frequency_cm-1": 70, "speed_km_per_s": 9.5, "lifetime_ps": 29, "percent_of_heat": 6.7}, {"branch": 3, "at": "q = (0, 0, 1/3)", "equivalent_wavevectors": 2, "frequency_cm-1": 79, "speed_km_per_s": 9.1, "lifetime_ps": 36, "percent_of_heat": 3.5}, {"branch": 2, "at": "q = (1/11, 0, 0)", "equivalent_wavevectors": 6, "frequency_cm-1": 45, "speed_km_per_s": 6.1, "lifetime_ps": 34, "percent_of_heat": 3.2}, {"branch": 2, "at": "q = (0, 1/11, 1/3)", "equivalent_wavevectors": 6, "frequency_cm-1": 64, "speed_km_per_s": 5.9, "lifetime_ps": 26, "percent_of_heat": 2.3}, {"branch": 1, "at": "q = (0, 1/11, 1/3)", "equivalent_wavevectors": 6, "frequency_cm-1": 59, "speed_km_per_s": 5.2, "lifetime_ps": 25, "percent_of_heat": 1.8}, {"branch": 1, "at": "q = (1/11, 0, 0)", "equivalent_wavevectors": 6, "frequency_cm-1": 38, "speed_km_per_s": 5.1, "lifetime_ps": 24, "percent_of_heat": 1.6}, {"branch": 3, "at": "q = (1/11, 0, 1/3)", "equivalent_wavevectors": 6, "frequency_cm-1": 107, "speed_km_per_s": 9.2, "lifetime_ps": 7.5, "percent_of_heat": 1.6}, {"branch": 1, "at": "q = (1/11, 0, 1/3)", "equivalent_wavevectors": 6, "frequency_cm-1": 59, "speed_km_per_s": 5.2, "lifetime_ps": 22, "percent_of_heat": 1.5}], "heat_capacity_weighted_anharmonic_linewidth_percent_of_frequency": 1.1, "cubic_forces_at_classical_thermal_displacements_percent_of_harmonic": 16, "four_phonon_percent_of_heat_carrying_phonons_scattering": 4, "tunnelling_percent_of_conductivity": 3}, "structure": {"cell": {"a": 4.777, "c": 12.961}, "sites": [["Co", "6c", 0, 0, 0.1556], ["Al", "6c", 0, 0, 0.3537], ["O", "18f", 0.0008, 0.3048, 0.251]], "relaxed_in": "r²SCAN+U (U = 2.3 eV on Co)", "starting_structure": "a calculated one from the Materials Project"}, "ground_state": {"method": "r²SCAN+U", "program": "dft", "energy_above_hull_meV_per_atom": 48, "magnetic_order": "none"}, "notes_on_the_results": {"notes": ["The conductivity would be 5% higher without four-phonon scattering, and unchanged in the relaxation-time approximation.", "Our own correction for the longest sound waves, which phono3py's mesh samples poorly, gives 11% of the conductivity.", "The grains' walls are taken to scatter every phonon. The conductivity in grains includes 0.50 W/(m K) of tunnelling, which was calculated again with the walls' scattering added to the modes' widths. The values by axis within one grain include tunnelling.", "By the fitted force constants, the lowest optical mode at Γ is 312 cm⁻¹, moving the atoms mostly along c, with 60% of its kinetic energy on Co and 35% on Al; and the lowest mode of the waves that double the cell, at q = (0, 0, 3/2), is 181 cm⁻¹, moving the atoms mostly perpendicular to c, with 69% of its kinetic energy on Co and 27% on O. A mode can be low because its atoms are heavy, so these shares needn't show which atom is held most loosely.", "A separate calculation of its harmonic spectrum, by frozen waves, found no imaginary mode at its own wavevectors."]}, "run_times": {"this_property": ["Drawing of randomly displaced supercells: 2 s on 4 vCPUs (AMD EPYC).", "r²SCAN+U single point, 144 runs: from 5 s (30 atoms, 9 k-points) to 28 s (50 atoms, 12 k-points) on 4 vCPUs, summing to 34 min.", "r²SCAN+U single point, 2 runs (50 atoms, 16 k-points): 8 to 9 s each on 16 vCPUs (AMD EPYC).", "r²SCAN+U DFPT permittivity and Born charges with their ground state (10 atoms, 100 k-points, further k-points of its own for the field's response): 9 s on 16 vCPUs (AMD EPYC).", "phono3py and FourPhonon, phonon Boltzmann transport with three-phonon scattering and randomly sampled four-phonon processes, after a fit of force constants to given forces (10 atoms, 1,089 three-phonon q-points): 3.4 min on 16 vCPUs (Intel Xeon).", "Together these used 3.3 vCPU-hours."]}}